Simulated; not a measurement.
{"series": "Hf on Sn in SnO₂", "what_changes": "the dopant's concentration, and with it the shape of its ordered array", "about": "These values are gathered from the members' own records, and the series may have further members that aren't given here. A pair of members is compared in the methods that have both. The methods disagree on it if two put it in opposite orders, each by more than any stated margin, and it's otherwise too close to tell if one is within that margin. Signs are counted likewise. A percentage is null where the mean size is within the margin. Agreement between methods doesn't show that they're right.", "quantities": [{"quantity": "free electrons for each dopant, with holes negative", "methods_and_checks": ["Plane-wave PAW calculations in VASP 6.6.1 (our patched build) of ordered supercells with the undoped lattice, on r²SCAN's structures (with rVV10 in a layered host), with no spin–orbit coupling. Our own script unfolds their bands onto the host's."], "members": [{"member": "2.08% of the Sn sites (5.7×10²⁰ cm⁻³)", "r²SCAN": 0.0, "TASK": 0.0, "LAK": 0.0}, {"member": "3.12% of the Sn sites (8.6×10²⁰ cm⁻³)", "HSE06": 0.0, "r²SCAN": 0.0, "TASK": 0.0, "LAK": 0.0}, {"member": "4.17% of the Sn sites (1.1×10²¹ cm⁻³)", "HSE06": 0.0, "r²SCAN": 0.0, "TASK": 0.0, "LAK": 0.0}, {"member": "6.25% of the Sn sites (1.7×10²¹ cm⁻³)", "HSE06": 0.0, "r²SCAN": 0.0, "TASK": 0.0, "LAK": 0.0}], "agreement": {"margin": 0.15, "all methods": {"on_each_member's_sign": {"agree": 0, "disagree": 0, "too_close_to_tell": 4}, "on_each_pair's_order": {"agree": 0, "disagree": 0, "too_close_to_tell": 6}}, "TASK against r²SCAN": {"on_each_member's_sign": {"agree": 0, "disagree": 0, "too_close_to_tell": 4}, "on_each_pair's_order": {"agree": 0, "disagree": 0, "too_close_to_tell": 6}, "mean_difference": 0.0, "mean_absolute_difference_as_percent_of_the_mean_size": null, "mean_absolute_difference_in_changes_between_members_as_percent_of_their_mean_size": null}, "LAK against r²SCAN": {"on_each_member's_sign": {"agree": 0, "disagree": 0, "too_close_to_tell": 4}, "on_each_pair's_order": {"agree": 0, "disagree": 0, "too_close_to_tell": 6}, "mean_difference": 0.0, "mean_absolute_difference_as_percent_of_the_mean_size": null, "mean_absolute_difference_in_changes_between_members_as_percent_of_their_mean_size": null}, "HSE06 against r²SCAN": {"on_each_member's_sign": {"agree": 0, "disagree": 0, "too_close_to_tell": 3}, "on_each_pair's_order": {"agree": 0, "disagree": 0, "too_close_to_tell": 3}, "mean_difference": 0.0, "mean_absolute_difference_as_percent_of_the_mean_size": null, "mean_absolute_difference_in_changes_between_members_as_percent_of_their_mean_size": null}}}, {"quantity": "the gap between the cell's own filled and empty bands, at the undoped lattice, in eV", "methods_and_checks": ["Plane-wave PAW calculations in VASP 6.6.1 (our patched build) of ordered supercells with the undoped lattice, on r²SCAN's structures (with rVV10 in a layered host), with no spin–orbit coupling. Our own script unfolds their bands onto the host's. It's over the k-points that were run, and counts the dopant's own bands. It's negative where they overlap, and isn't given where the carriers are clearly free or a band is partly filled."], "members": [{"member": "2.08% of the Sn sites (5.7×10²⁰ cm⁻³)", "r²SCAN": 1.865, "TASK": 2.734, "LAK": 2.259}, {"member": "3.12% of the Sn sites (8.6×10²⁰ cm⁻³)", "HSE06": 2.942, "r²SCAN": 1.904, "TASK": 2.771, "LAK": 2.303}, {"member": "4.17% of the Sn sites (1.1×10²¹ cm⁻³)", "HSE06": 2.983, "r²SCAN": 1.946, "TASK": 2.814, "LAK": 2.347}, {"member": "6.25% of the Sn sites (1.7×10²¹ cm⁻³)", "HSE06": 3.06, "r²SCAN": 2.025, "TASK": 2.9, "LAK": 2.416}], "agreement": {"margin": 0.01, "all methods": {"on_each_member's_sign": {"agree": 4, "disagree": 0}, "on_each_pair's_order": {"agree": 6, "disagree": 0}}, "TASK against r²SCAN": {"on_each_member's_sign": {"agree": 4, "disagree": 0}, "on_each_pair's_order": {"agree": 6, "disagree": 0}, "mean_difference": 0.87, "mean_absolute_difference_as_percent_of_the_mean_size": 44.9, "mean_absolute_difference_in_changes_between_members_as_percent_of_their_mean_size": 4.8}, "LAK against r²SCAN": {"on_each_member's_sign": {"agree": 4, "disagree": 0}, "on_each_pair's_order": {"agree": 6, "disagree": 0}, "mean_difference": 0.396, "mean_absolute_difference_as_percent_of_the_mean_size": 20.5, "mean_absolute_difference_in_changes_between_members_as_percent_of_their_mean_size": 6.7}, "HSE06 against r²SCAN": {"on_each_member's_sign": {"agree": 3, "disagree": 0}, "on_each_pair's_order": {"agree": 3, "disagree": 0}, "mean_difference": 1.04, "mean_absolute_difference_as_percent_of_the_mean_size": 52.9, "mean_absolute_difference_in_changes_between_members_as_percent_of_their_mean_size": 2.5}}}, {"quantity": "the change in the gap between the host's band edges, at the undoped lattice, in eV", "methods_and_checks": ["Plane-wave PAW calculations in VASP 6.6.1 (our patched build) of ordered supercells with the undoped lattice, on r²SCAN's structures (with rVV10 in a layered host), with no spin–orbit coupling. Our own script unfolds their bands onto the host's. None of these functionals has the carriers' dynamical screening, which narrows a real doped crystal's gap, and only the hybrid has part of their exchange. The gap's narrowing by carriers missed our check: for Si in β-Ga₂O₃ and Zn in GaAs, HSE06 gave only about 12% of that inferred from measurements, and the meta-GGAs about 5%. For 11 isovalent dopants in tetrahedral hosts and In₂O₃, HSE06's change of gap, with the lattice free, always had the measured sign, and a median error of 0.02 eV, or 18% (15 to 34% in the meta-GGAs). It missed our check on the differences between one host's dopants. The array's shape matters. For 147 dopants in two shapes of cell, scaled to one concentration, r²SCAN's change of gap differed by a median of 0.012 eV (28% of it), and for one in ten by over 0.04 eV, or more than its own size. The edges are the host's own, at Γ and at Γ, and each is the mean of any states that the dopant splits, at one k-point of the cell. Its own states, a split-off one or another valley may lie further into the gap."], "members": [{"member": "2.08% of the Sn sites (5.7×10²⁰ cm⁻³)", "r²SCAN": 0.078, "TASK": 0.08, "LAK": 0.074}, {"member": "3.12% of the Sn sites (8.6×10²⁰ cm⁻³)", "HSE06": 0.115, "r²SCAN": 0.117, "TASK": 0.119, "LAK": 0.111}, {"member": "4.17% of the Sn sites (1.1×10²¹ cm⁻³)", "HSE06": 0.155, "r²SCAN": 0.158, "TASK": 0.161, "LAK": 0.149}, {"member": "6.25% of the Sn sites (1.7×10²¹ cm⁻³)", "HSE06": 0.234, "r²SCAN": 0.238, "TASK": 0.242, "LAK": 0.225}], "agreement": {"margin": 0.01, "all methods": {"on_each_member's_sign": {"agree": 4, "disagree": 0}, "on_each_pair's_order": {"agree": 6, "disagree": 0}}, "TASK against r²SCAN": {"on_each_member's_sign": {"agree": 4, "disagree": 0}, "on_each_pair's_order": {"agree": 6, "disagree": 0}, "mean_difference": 0.00275, "mean_absolute_difference_as_percent_of_the_mean_size": 1.9, "mean_absolute_difference_in_changes_between_members_as_percent_of_their_mean_size": 1.3}, "LAK against r²SCAN": {"on_each_member's_sign": {"agree": 4, "disagree": 0}, "on_each_pair's_order": {"agree": 6, "disagree": 0}, "mean_difference": -0.008, "mean_absolute_difference_as_percent_of_the_mean_size": 5.4, "mean_absolute_difference_in_changes_between_members_as_percent_of_their_mean_size": 5.8}, "HSE06 against r²SCAN": {"on_each_member's_sign": {"agree": 3, "disagree": 0}, "on_each_pair's_order": {"agree": 3, "disagree": 0}, "mean_difference": -0.003, "mean_absolute_difference_as_percent_of_the_mean_size": 1.8, "mean_absolute_difference_in_changes_between_members_as_percent_of_their_mean_size": 1.7}}}, {"quantity": "the change in the gap once the lattice is free, in eV", "methods_and_checks": ["Plane-wave PAW calculations in VASP 6.6.1 (our patched build) of ordered supercells with the undoped lattice, on r²SCAN's structures (with rVV10 in a layered host), with no spin–orbit coupling. Our own script unfolds their bands onto the host's. None of these functionals has the carriers' dynamical screening, which narrows a real doped crystal's gap, and only the hybrid has part of their exchange. The gap's narrowing by carriers missed our check: for Si in β-Ga₂O₃ and Zn in GaAs, HSE06 gave only about 12% of that inferred from measurements, and the meta-GGAs about 5%. For 11 isovalent dopants in tetrahedral hosts and In₂O₃, HSE06's change of gap, with the lattice free, always had the measured sign, and a median error of 0.02 eV, or 18% (15 to 34% in the meta-GGAs). It missed our check on the differences between one host's dopants. The array's shape matters. For 147 dopants in two shapes of cell, scaled to one concentration, r²SCAN's change of gap differed by a median of 0.012 eV (28% of it), and for one in ten by over 0.04 eV, or more than its own size. The edges are the host's own, at Γ and at Γ, and each is the mean of any states that the dopant splits, at one k-point of the cell. Its own states, a split-off one or another valley may lie further into the gap. To that is added the undoped host's change of gap, in r²SCAN, under the strain that would free the doped cell."], "members": [{"member": "2.08% of the Sn sites (5.7×10²⁰ cm⁻³)", "r²SCAN": 0.072, "TASK": 0.074, "LAK": 0.067}, {"member": "3.12% of the Sn sites (8.6×10²⁰ cm⁻³)", "HSE06": 0.105, "r²SCAN": 0.108, "TASK": 0.11, "LAK": 0.101}, {"member": "4.17% of the Sn sites (1.1×10²¹ cm⁻³)", "HSE06": 0.143, "r²SCAN": 0.146, "TASK": 0.148, "LAK": 0.137}, {"member": "6.25% of the Sn sites (1.7×10²¹ cm⁻³)", "HSE06": 0.215, "r²SCAN": 0.218, "TASK": 0.223, "LAK": 0.206}], "agreement": {"margin": 0.01, "all methods": {"on_each_member's_sign": {"agree": 4, "disagree": 0}, "on_each_pair's_order": {"agree": 6, "disagree": 0}}, "TASK against r²SCAN": {"on_each_member's_sign": {"agree": 4, "disagree": 0}, "on_each_pair's_order": {"agree": 6, "disagree": 0}, "mean_difference": 0.00275, "mean_absolute_difference_as_percent_of_the_mean_size": 2.0, "mean_absolute_difference_in_changes_between_members_as_percent_of_their_mean_size": 1.9}, "LAK against r²SCAN": {"on_each_member's_sign": {"agree": 4, "disagree": 0}, "on_each_pair's_order": {"agree": 6, "disagree": 0}, "mean_difference": -0.00825, "mean_absolute_difference_as_percent_of_the_mean_size": 6.1, "mean_absolute_difference_in_changes_between_members_as_percent_of_their_mean_size": 4.8}, "HSE06 against r²SCAN": {"on_each_member's_sign": {"agree": 3, "disagree": 0}, "on_each_pair's_order": {"agree": 3, "disagree": 0}, "mean_difference": -0.003, "mean_absolute_difference_as_percent_of_the_mean_size": 1.9, "mean_absolute_difference_in_changes_between_members_as_percent_of_their_mean_size": 0.0}}}, {"quantity": "the lattice's mean linear strain over the dopants' density, in Å³", "methods_and_checks": ["r²SCAN in VASP 6.6.1 (our patched build): the stress of an ordered supercell, relaxed at the undoped lattice, over the host's stiffness. Against measured lattices, for 17 dopants in Si, Ge, diamond, GaAs, GaSb and two oxides, the median error in the strain over the dopants' density was 0.25 Å³, or 9%, with every sign right, which passed our check. In those oxides, Nb's in SrTiO₃ was 1% too large, and Sn's in In₂O₃ 37% too small. It has no layered host."], "members": [{"member": "2.08% of the Sn sites (5.7×10²⁰ cm⁻³)", "r²SCAN": 0.35}, {"member": "3.12% of the Sn sites (8.6×10²⁰ cm⁻³)", "r²SCAN": 0.34}, {"member": "4.17% of the Sn sites (1.1×10²¹ cm⁻³)", "r²SCAN": 0.35}, {"member": "6.25% of the Sn sites (1.7×10²¹ cm⁻³)", "r²SCAN": 0.35}]}]}